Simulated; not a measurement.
{"formula": "Eu(OH)2Cl", "space_group": "P2_1/m", "property": "band gap", "method": {"name": "HSE06, without phonons or spin–orbit coupling", "program": "dft", "known_error": "We have no test on trivalent europium, whose empty 4f level may set the gap, and in our tests on three chalcogenides of divalent europium, whose gaps start from 4f levels, HSE06 was 1 to 1.5 eV narrower than the measured gap."}, "notes": ["The least direct gap is taken within one spin.", "HSE06 with spin–orbit coupling isn't set up here for magnets.", "Spin–orbit coupling, which is left out, splits a partly filled f shell, and may change this gap markedly.", "Coordinates of k are in the reciprocal axes of the conventional cell.", "The remaining notes are on the crystal's structure and ground state.", "r²SCAN puts Eu's filled 4f levels too high, which narrows the gap of a compound of divalent Eu or closes it, and its volume can be 5% too small. It also binds trivalent Eu too weakly, by about 0.6 eV for each Eu atom beyond its usual error, in our test against measurement.", "r²SCAN can choose the wrong magnetic order, or give one to a crystal that really has none."], "caution": "The crystal's structure or ground state is in some doubt; see the notes after the results.", "structure": {"cell": {"a": 6.124, "b": 3.804, "c": 6.797, "beta": 112.51}, "sites": [["Eu", "2e", 0.1898, 0.25, 0.3699], ["O", "2e", 0.0772, 0.25, 0.6672], ["O", "2e", 0.6045, 0.25, 0.4228], ["H", "2e", 0.2001, 0.25, 0.8083], ["H", "2e", 0.6139, 0.25, 0.2841], ["Cl", "2e", 0.7417, 0.25, 0.9363]], "relaxed_in": "r²SCAN", "starting_structure": "a calculated one, made by putting other elements into a structure from the Materials Project or the Crystallography Open Database and relaxing it with the learned potential PET-OMat"}, "values": {"band_gap_eV": 2.83, "gap_type": "indirect", "valence_top_at": "Γ", "conduction_bottom_at": "zone-boundary point k = (0.5, 0, −0.5)", "least_direct_gap_eV": 2.88, "least_direct_gap_at": "Γ", "band_gap_with_spin_orbit_eV": null}, "ground_state": {"method": "r²SCAN", "program": "dft", "energy_above_hull_meV_per_atom": 0, "band_gap_eV": 0.32, "magnetic_order": "ferromagnetic", "kind_of_order_is_decided_in_this_method": false}, "notes_on_the_results": {"notes": ["Both edges belong to the majority spin.", "The remaining notes are on the crystal's structure and ground state.", "Its Eu has a moment of about 6 μB, which marks it as trivalent, or nearly so. The real trivalent ion has no moment in its ground state, since its orbital moment, which is left out here, cancels its spin. r²SCAN also puts its one empty majority-spin 4f level at or just above the Fermi level, which closes any real gap or makes it far too narrow.", "The magnetic order is undecided, since the lowest states are too close to rank with confidence.", "The gap depends on the order: in r²SCAN and on the same k-points, another state, with opposed spins and no net moment, has a gap that is 0.16 eV wider."]}, "run_times": {"this_property": ["HSE06 single point with band energies (12 atoms, 48 k-points, bands at 6 k-points, spin-polarised): 24 s on 16 vCPUs (AMD EPYC)."]}}